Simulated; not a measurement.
{"material": "amorphous SiO₂/largely crystalline HfO₂ with an oxide layer of 50% Pb and 50% Ti", "family": "dipole layers between amorphous silica and largely crystalline hafnia", "design": {"dopant": "Ti", "codopant": "Pb", "share": 50}, "added_cations_1e14_per_cm2": {"Pb": 3.63, "Ti": 3.63}, "method": "Learned potentials made this structure. NEP89 quenched the two films, and PET-MAD relaxed them, and then, with every mass set to 25 u, melted the middle of the stack at 5000 K, held it at 3200 K for 4.5 ps, cooled it to 1400 K in 9 ps and then to 100 K, and relaxed it. r²SCAN at 500 eV (PAW, Γ point, dipole correction) then relaxed it for up to 12 steps, towards 0.12 eV/Å. Atoms tagged 0 stayed where the potentials put them, and those tagged 2 moved as one body. The undoped stacks' and crystalline oxides' values were calculated beforehand in the DFT code, with the same PAW files. A threshold shift is the vacuum step of a blank, which is the same stack with a layer of HfO₂, less this stack's.", "check_against_measurements": "This method missed its check: for six elements, differences between mean shifts were 0.32 V off, where 0.25 was allowed and predicting no change gives 0.44. That supports a large change's direction, and not its size. The other quantities are unchecked. No measured shift was compared for Pb. Measured with Ti alone, in other stacks: about +0.25 V for 1 nm of its oxide (Maeng et al., Applied Physics Letters 96, 082905, 2010).", "limits": "There is no silicon channel, gate metal or fixed charge, and the layer was put at the interface by hand. The potentials have no explicit long-range electrostatics. PET-MAD's energies favour large dipoles more than r²SCAN's do, so it probably exaggerates differences between layers. The slab's free faces can set its gap. The melt's height is fixed by an assumed volume for each oxide, which the added thickness mostly repeats.", "note": "This is one small glass. Its step scatters from glass to glass by 0.6 to 1.2 V, depending on the layer, so only the mean of many is a prediction. A state's shares are as the DFT code divides it among the atoms, and another division would give other shares.", "zero_of_the_shifts": "The blank only adds HfO₂ to HfO₂, which should shift nothing, yet its vacuum step lies 0.26 ± 0.05 V from that of the stack with no layer, for an unknown cause. So the zero of these shifts is unsure by about that much, and those from the blank were mostly more negative than the measured ones.", "threshold_shift_of_all_cells_V": {"mean": -0.456, "standard_error": 0.061, "cells": 127, "mean_from_the_stack_with_no_layer": -0.196}, "r2SCAN": {"vacuum_step_hafnia_less_silica_eV": -1.136, "slab_gap_eV": 3.33, "highest_filled_state_shares": {"Si": 0.0, "O": 0.72, "Hf": 0.04, "Ti": 0.03, "Pb": 0.2}, "lowest_empty_state_shares": {"Si": 0.0, "O": 0.24, "Hf": 0.07, "Ti": 0.61, "Pb": 0.08}, "threshold_shift_V": -0.26, "largest_force_left_eV_per_angstrom": 0.078, "dopants": {"Pb": {"effective_coordination_number": 3.88, "oxygen_bond_angstrom": 2.419, "share_of_its_oxygens_on_Si": 0.19, "share_of_its_oxygens_on_Hf": 0.75}, "Ti": {"effective_coordination_number": 4.78, "oxygen_bond_angstrom": 1.902, "share_of_its_oxygens_on_Si": 0.33, "share_of_its_oxygens_on_Hf": 0.61}}, "Si_O_Si_bridges": 44, "oxygens_on_one_Si": 8, "O_O_bonds": 0}, "structure_from_the_learned_potentials": {"cell_angstrom": [10.5, 10.5, 29.0], "elements": "Si O O Si O O O O O O O O O O Si O O O O Si O Si O Si O O O Si O O Si O Si Si O O O O O Si O O Si Si Si Si Si O O O O O O Si Si O O O Si Si Si Si O O O O O O Si Si O O O O Hf O O Hf Hf O O Hf O O O O O Hf Hf O O Hf Hf O O Hf O O O O O Hf O O O Hf Hf Hf O O Hf O O O Hf O O O O O O O O Hf O Hf Hf Hf Hf O O O O O O O O Hf Hf Hf Hf O O O O O O Ti O O Ti O O O Ti O Ti O Pb O Pb Pb O Pb", "tags": "10011111001101001000000010101101100110010001010000011001001111001111100122122122222111111222112121112121222112121222112211221121211122121222111111111111111111111111", "positions_angstrom": [[5.609, 5.022, 9.85], [6.033, 1.217, 6.278], [3.886, 8.082, 8.594], [1.883, 2.52, 11.308], [0.631, 1.656, 11.865], [0.713, 6.55, 11.835], [9.926, 0.592, 9.847], [6.954, 4.19, 10.342], [4.447, 2.524, 8.005], [1.002, 2.716, 5.242], [2.998, 2.503, 12.491], [8.496, 2.189, 11.522], [8.086, 0.843, 7.964], [1.648, 7.963, 9.85], [3.244, 1.565, 8.535], [6.092, 9.52, 7.811], [1.387, 4.051, 11.222], [9.304, 9.105, 8.013], [6.905, 5.936, 6.007], [1.547, 9.244, 5.845], [5.449, 5.414, 8.257], [9.769, 4.477, 8.474], [0.288, 3.91, 7.374], [2.596, 6.413, 5.968], [9.217, 10.343, 12.303], [10.462, 9.365, 5.566], [7.911, 9.556, 10.175], [6.982, 0.121, 6.981], [4.534, 4.918, 12.929], [4.455, 4.031, 10.386], [2.14, 1.703, 5.856], [9.324, 4.662, 11.598], [4.712, 6.392, 12.225], [4.805, 9.402, 8.782], [7.857, 9.764, 5.912], [9.113, 3.302, 9.323], [3.287, 6.981, 11.741], [8.753, 5.523, 7.784], [1.642, 5.239, 5.37], [2.735, 9.456, 13.63], [5.622, 3.816, 6.106], [9.032, 7.354, 5.95], [8.516, 5.862, 6.22], [7.97, 9.402, 11.808], [4.952, 2.414, 6.454], [9.709, 1.082, 11.388], [9.152, 8.893, 6.378], [4.192, 6.049, 5.949], [2.104, 0.169, 5.304], [2.278, 7.878, 5.263], [9.487, 4.816, 5.359], [2.552, 1.917, 9.964], [8.095, 7.94, 12.422], [5.515, 5.344, 6.622], [2.284, 7.912, 8.346], [5.069, 9.443, 10.387], [2.138, 6.531, 7.523], [2.01, 1.713, 7.493], [8.812, 10.278, 9.009], [1.862, 7.646, 11.439], [0.269, 5.208, 11.059], [8.389, 3.613, 10.751], [3.814, 0.082, 8.372], [1.738, 9.137, 7.449], [0.1, 5.455, 9.481], [7.208, 5.271, 13.498], [5.586, 6.327, 10.829], [4.09, 10.094, 12.9], [5.155, 10.403, 11.682], [0.465, 4.179, 5.784], [3.65, 2.209, 5.507], [5.396, 7.319, 13.372], [7.334, 10.11, 23.692], [2.086, 3.099, 23.709], [9.199, 8.222, 19.558], [2.086, 10.104, 23.697], [4.529, 6.596, 23.758], [2.15, 8.374, 19.549], [5.958, 3.099, 22.218], [9.773, 3.103, 23.755], [7.333, 3.107, 23.685], [0.713, 10.105, 22.225], [9.775, 6.606, 23.749], [6.738, 3.279, 15.793], [3.744, 1.889, 16.332], [6.096, 10.314, 20.101], [8.737, 10.198, 19.582], [2.591, 0.225, 16.72], [7.293, 4.691, 19.622], [2.086, 6.606, 23.708], [4.529, 3.094, 23.753], [0.715, 3.106, 22.234], [4.832, 6.62, 18.593], [5.917, 4.807, 18.091], [10.098, 4.854, 21.94], [4.998, 7.83, 15.468], [2.122, 8.352, 21.746], [0.495, 7.256, 19.917], [2.134, 0.015, 14.715], [1.252, 10.117, 20.107], [7.37, 8.354, 21.741], [8.037, 6.744, 17.0], [10.097, 8.355, 21.934], [4.169, 8.458, 19.256], [2.125, 4.857, 21.753], [8.628, 8.354, 23.323], [3.378, 1.347, 23.331], [7.528, 1.284, 19.631], [6.261, 3.009, 20.147], [7.372, 4.862, 21.736], [2.189, 1.452, 19.599], [4.529, 10.097, 23.756], [3.826, 6.814, 16.79], [9.775, 10.104, 23.748], [8.625, 1.354, 23.32], [7.369, 1.355, 21.734], [0.238, 3.09, 16.032], [8.96, 4.89, 17.124], [10.097, 1.358, 21.936], [4.842, 1.348, 21.934], [1.262, 1.452, 17.834], [3.4, 3.24, 19.164], [4.847, 4.85, 21.943], [3.378, 8.346, 23.331], [3.022, 6.262, 19.512], [5.336, 9.832, 18.341], [8.625, 4.854, 23.323], [5.289, 3.058, 17.155], [5.96, 10.1, 22.223], [4.405, 4.274, 15.719], [8.295, 6.443, 19.173], [3.58, 0.394, 18.599], [2.122, 1.359, 21.746], [4.846, 8.348, 21.94], [6.832, 8.715, 14.978], [7.335, 6.606, 23.702], [6.297, 1.24, 17.865], [0.716, 6.605, 22.231], [5.964, 6.6, 22.228], [3.381, 4.848, 23.336], [10.351, 3.456, 17.901], [4.565, 9.752, 16.318], [8.643, 3.017, 19.082], [0.921, 3.114, 20.051], [1.749, 8.965, 12.403], [1.899, 8.904, 17.552], [3.122, 8.152, 14.539], [4.686, 3.06, 11.968], [6.215, 7.97, 17.69], [1.247, 4.836, 18.134], [2.27, 4.554, 19.626], [6.37, 6.258, 15.631], [5.965, 6.274, 20.185], [8.884, 6.762, 15.098], [5.857, 4.383, 14.496], [9.258, 8.183, 17.608], [7.458, 7.066, 13.961], [5.757, 2.808, 13.428], [6.324, 0.406, 14.864], [6.605, 10.124, 12.398], [9.126, 4.266, 14.868], [1.662, 7.096, 16.236], [5.116, 1.422, 11.189], [2.465, 3.207, 14.959]]}, "structure_after_r2SCAN": {"cell_angstrom": [10.5, 10.5, 29.0], "elements": "Si O O Si O O O O O O O O O O Si O O O O Si O Si O Si O O O Si O O Si O Si Si O O O O O Si O O Si Si Si Si Si O O O O O O Si Si O O O Si Si Si Si O O O O O O Si Si O O O O Hf O O Hf Hf O O Hf O O O O O Hf Hf O O Hf Hf O O Hf O O O O O Hf O O O Hf Hf Hf O O Hf O O O Hf O O O O O O O O Hf O Hf Hf Hf Hf O O O O O O O O Hf Hf Hf Hf O O O O O O Ti O O Ti O O O Ti O Ti O Pb O Pb Pb O Pb", "tags": "10011111001101001000000010101101100110010001010000011001001111001111100122122122222111111222112121112121222112121222112211221121211122121222111111111111111111111111", "positions_angstrom": [[5.608, 4.993, 9.825], [6.033, 1.217, 6.278], [3.886, 8.082, 8.594], [1.919, 2.51, 11.32], [0.672, 1.634, 11.874], [0.728, 6.525, 11.824], [9.978, 0.599, 9.821], [6.918, 4.121, 10.365], [4.447, 2.524, 8.005], [1.002, 2.716, 5.242], [3.065, 2.504, 12.475], [8.54, 2.169, 11.51], [8.086, 0.843, 7.964], [1.612, 7.943, 9.819], [3.244, 1.565, 8.535], [6.092, 9.52, 7.811], [1.401, 4.034, 11.244], [9.304, 9.105, 8.013], [6.905, 5.936, 6.007], [1.547, 9.244, 5.845], [5.449, 5.414, 8.257], [9.769, 4.477, 8.474], [0.288, 3.91, 7.374], [2.596, 6.413, 5.968], [9.257, 10.325, 12.275], [10.462, 9.365, 5.566], [7.914, 9.626, 10.129], [6.982, 0.121, 6.981], [4.564, 4.94, 12.882], [4.422, 4.044, 10.349], [2.14, 1.703, 5.856], [9.334, 4.644, 11.567], [4.738, 6.391, 12.133], [4.805, 9.402, 8.782], [7.857, 9.764, 5.912], [9.084, 3.305, 9.303], [3.296, 6.963, 11.674], [8.753, 5.523, 7.784], [1.642, 5.239, 5.37], [2.781, 9.502, 13.451], [5.622, 3.816, 6.106], [9.032, 7.354, 5.95], [8.516, 5.862, 6.22], [8.008, 9.408, 11.736], [4.952, 2.414, 6.454], [9.758, 1.069, 11.369], [9.152, 8.893, 6.378], [4.192, 6.049, 5.949], [2.104, 0.169, 5.304], [2.278, 7.878, 5.263], [9.487, 4.816, 5.359], [2.564, 1.907, 9.969], [8.174, 7.904, 12.198], [5.515, 5.344, 6.622], [2.284, 7.912, 8.346], [5.134, 9.42, 10.358], [2.138, 6.531, 7.523], [2.01, 1.713, 7.493], [8.844, 10.306, 8.985], [1.862, 7.62, 11.39], [0.284, 5.184, 11.048], [8.383, 3.593, 10.744], [3.814, 0.082, 8.372], [1.738, 9.137, 7.449], [0.128, 5.429, 9.473], [7.245, 5.236, 13.234], [5.611, 6.321, 10.754], [4.102, 10.146, 12.732], [5.227, 10.43, 11.602], [0.465, 4.179, 5.784], [3.65, 2.209, 5.507], [5.489, 7.36, 13.195], [7.645, 10.141, 23.314], [2.397, 3.13, 23.331], [9.509, 8.283, 19.208], [2.397, 10.134, 23.319], [4.84, 6.626, 23.38], [2.431, 8.39, 19.201], [6.269, 3.13, 21.84], [10.084, 3.133, 23.377], [7.644, 3.137, 23.307], [1.024, 10.135, 21.847], [10.086, 6.637, 23.371], [6.883, 3.308, 15.634], [3.924, 1.923, 16.044], [6.387, 10.327, 19.751], [9.024, 10.246, 19.2], [2.796, 0.254, 16.393], [7.615, 4.735, 19.223], [2.397, 6.637, 23.33], [4.84, 3.124, 23.375], [1.026, 3.136, 21.856], [5.107, 6.634, 18.261], [6.188, 4.868, 17.774], [10.41, 4.884, 21.562], [5.183, 7.896, 15.207], [2.433, 8.382, 21.367], [0.792, 7.252, 19.538], [2.163, 0.076, 14.492], [1.506, 10.139, 19.742], [7.681, 8.384, 21.362], [8.256, 6.823, 16.701], [10.408, 8.386, 21.556], [4.433, 8.472, 18.946], [2.436, 4.887, 21.374], [8.939, 8.385, 22.944], [3.689, 1.377, 22.952], [7.807, 1.306, 19.267], [6.522, 3.057, 19.727], [7.683, 4.892, 21.358], [2.445, 1.449, 19.246], [4.84, 10.127, 23.378], [4.028, 6.864, 16.5], [10.086, 10.135, 23.37], [8.936, 1.385, 22.941], [7.68, 1.385, 21.356], [0.255, 2.979, 15.787], [9.124, 4.914, 17.003], [10.408, 1.388, 21.557], [5.153, 1.378, 21.556], [1.502, 1.453, 17.514], [3.738, 3.273, 18.689], [5.158, 4.881, 21.565], [3.689, 8.376, 22.953], [3.288, 6.273, 19.162], [5.578, 9.85, 18.032], [8.936, 4.884, 22.944], [5.397, 3.057, 17.05], [6.27, 10.13, 21.845], [4.558, 4.319, 15.646], [8.521, 6.58, 18.875], [3.847, 0.42, 18.302], [2.433, 1.389, 21.368], [5.157, 8.378, 21.562], [7.096, 8.658, 14.784], [7.646, 6.636, 23.324], [6.546, 1.232, 17.529], [1.027, 6.635, 21.853], [6.275, 6.631, 21.85], [3.692, 4.878, 22.958], [10.574, 3.485, 17.627], [4.814, 9.829, 15.998], [8.96, 2.999, 18.845], [1.246, 3.169, 19.676], [1.75, 8.967, 12.297], [2.144, 8.936, 17.238], [3.235, 8.229, 14.365], [4.755, 3.046, 11.904], [6.444, 8.006, 17.366], [1.581, 4.804, 17.686], [2.576, 4.573, 19.203], [6.54, 6.248, 15.382], [6.248, 6.299, 19.832], [9.063, 6.624, 14.809], [5.968, 4.415, 14.392], [9.532, 8.231, 17.243], [7.607, 6.982, 13.72], [5.825, 2.805, 13.343], [6.745, 0.432, 14.791], [6.655, 10.128, 12.354], [9.117, 4.107, 14.693], [1.834, 7.109, 15.951], [5.195, 1.437, 11.07], [2.607, 3.387, 14.845]]}, "run_times": ["melt and quench of 2 cells with the learned potential PET-MAD, 64 runs (164 atoms): 3,334 to 6,077 s each on 4 vCPUs (AMD EPYC).", "r²SCAN relaxation, 127 runs (164 atoms): 115 to 1,108 s each on 16 vCPUs (AMD EPYC, Intel Xeon).", "HSE06 single point, 4 runs (164 atoms): 477 to 693 s each on 16 vCPUs (AMD EPYC)."]}